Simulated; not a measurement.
{"formula": "Ag5Co3F12", "space_group": "P-62m", "property": "magnetic moments under pressure", "method": {"name": "r²SCAN+U (U = 2.3 eV on Co), from cells of slightly less and more volume with the shape and atoms relaxed, at 0 K", "program": "dft", "known_error": "In our tests of r²SCAN on three strongly magnetic metals, the net moment's fall with pressure was within 12% of the measured one in two of them, but three times too small in YFe₂, and in 29 crystals whose d ln m/d ln V was 1 or more, another meta-GGA found no magnetic order in half, and typically differed by a factor of two in the rest."}, "notes": ["The remaining notes are on the crystal's structure and ground state.", "r²SCAN+U can choose the wrong magnetic order, or give one to a crystal that really has none."], "caution": "The crystal's structure or ground state is in some doubt; see the notes after the results.", "values": {"log_moment_slope_with_log_volume": 0.0, "hydrostatic_bulk_modulus_GPa": 66.7}, "structure": {"cell": {"a": 9.888, "c": 3.153}, "sites": [["Ag", "2c", "1/3", "2/3", 0], ["Ag", "3f", 0.2783, 0, 0], ["Co", "3g", 0.658, 0, 0.5], ["F", "3f", 0.5292, 0, 0], ["F", "3f", 0.7923, 0, 0], ["F", "6k", 0.2174, 0.4455, 0.5]], "relaxed_in": "r²SCAN+U (U = 2.3 eV on Co)", "starting_structure": "a calculated one from the Alexandria database"}, "ground_state": {"method": "r²SCAN+U", "program": "dft", "energy_above_hull_meV_per_atom": 11, "magnetic_order": "ferromagnetic", "kind_of_order_is_decided_in_this_method": false}, "notes_on_the_results": {"notes": ["With 2% less and more volume (steps of 0.02 in ln V), and the shape and atoms relaxed, in the same magnetic order, the pressure changes by +1.37 and −1.29 GPa, which is a bulk modulus of 66.7 GPa. Each 1% of volume changes a by 0.38% and c by 0.24%.", "The integral of the spin density's size, which is 0.51 μB per atom, changes by −0.01% when squeezed and by 0.00% when stretched, so d ln m/d ln V is 0.00. The net moment changes by −0.001 and 0.000 μB per formula unit.", "The remaining notes are on the crystal's structure and ground state.", "The magnetic order is undecided, since the lowest states are too close to rank with confidence.", "The crystal comes out as a metal with its U, which suits insulators: a U favours moments, and an order of charges or orbitals that would open a gap can be missed."]}, "run_times": {"this_property": ["r²SCAN+U relaxation in a fixed cell, 7 runs (20 atoms, 330 k-points, spin-polarised): from 2.2 min (1 step) to 11 min (5 steps) on 16 vCPUs (AMD EPYC), summing to 51 min."]}}